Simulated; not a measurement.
{"formula": "Rh4IrPt4", "space_group": "I4/mmm", "property": "optical response and colour of a metal", "method": {"name": "r²SCAN", "program": "dft", "known_error": "In our tests on 21 metals, its reflectance near 633 nm missed the measured one by 4 percentage points in the median, but by 19 to 28 in copper, TiN and AuAl₂, and in an earlier test by 38 in VN."}, "notes": ["The spectrum is that of independent particles, without local fields or spin–orbit coupling. The free electrons' damping isn't calculated, but taken as 0.1 eV. The transitions between bands are smeared by 0.1 eV, and their lifetimes, which would smooth peaks and dips, are left out.", "A reflectance is a flat surface's at normal incidence, and the colour is that of its mirror reflection in daylight. They and ε are means over polarisations. The film is free-standing and has that mean ε, and the sunlight is AM1.5G. The sphere is far smaller than the wavelength, and a value for a range is a mean over photon energy.", "The lowest plasmon is taken as the first energy at which ε₁ rises through zero with an ε₂ under 2, or under 5 if that zero is sharp."], "structure": {"cell": {"a": 8.212, "c": 3.858}, "sites": [["Rh", "8i", 0.3367, 0, 0], ["Ir", "2a", 0, 0, 0], ["Pt", "8h", 0.3335, 0.3335, 0]], "relaxed_in": "r²SCAN", "starting_structure": "a calculated one from the Alexandria database"}, "values": {"unscreened_plasma_energy_of_free_electrons_eV": 7.39, "polarisation_of_plasmon_and_onset": "none, as they are those of the mean ε", "lowest_plasmon_eV": null, "interband_onset_eV": null, "reflectance_percent": {"450 nm": 75, "550 nm": 79, "633 nm": 80, "650 nm": 80}, "permittivity_at_633_nm": {"ε1": -30, "ε2": 28}, "interband_ε2": {"0.5 eV": 130, "0.75 eV": 72, "1 eV": 58, "1.25 eV": 47, "1.5 eV": 41, "2 eV": 27, "3 eV": 14, "5 eV": 4.0}, "plasmonic_quality_−ε1/ε2_at_633_nm": 1.1, "colour_CIELAB": {"L*": 91, "a*": 0, "b*": 3, "C*": 3}, "sunlight_absorbed_by_an_opaque_piece_percent": 18, "daylight_through_a_10_nm_film_percent": 12, "width_of_hyperbolic_range_eV": 0.0, "absorption_of_a_small_sphere_in_water_um2_per_um3": {"400 to 700 nm": 7.6, "700 to 1350 nm": 1.6}, "mean_interband_ε2_from_800_to_2500_nm": 62}, "ground_state": {"method": "r²SCAN", "program": "dft", "energy_above_hull_meV_per_atom": 42, "magnetic_order": "none"}, "notes_on_the_results": {"notes": ["The mean ε₁ first rises through zero at 7.87 eV, but with an ε₂ of 2.9 that is too damped to count as a plasmon. With such a loss a zero counts only if its width is under a fifth of its energy, and this one's width is more than that energy. The mean ε has no plasmon up to 24 eV.", "The mean ε₂ of the transitions between bands is already over 1 at 0.3 eV, the lowest energy that is looked at, so no onset is given.", "The absorption of a small sphere of it in water has no strong, clear peak between 0.5 and 5 eV, but rises to 112 μm² per μm³ by 5 eV. The sphere's plasmon needs ε₁ near −3.5 and a small ε₂."]}, "run_times": {"this_property": ["r²SCAN single point with independent-particle optics (9 atoms, 648 k-points, 172 bands, k·p interpolation between the k-points): 2.4 min on 4 vCPUs (AMD EPYC)."]}}